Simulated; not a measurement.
{"formula": "CaHoCuS3", "space_group": "Cmcm", "property": "refractive index and optical absorption", "method": {"name": "r²SCAN by independent particles, moved to HSE06's gap, without excitons, local fields, phonons or spin–orbit coupling", "program": "our DFT code", "known_error": "We have no test with 4f electrons held in the core, and in our tests on 54 other crystals with direct gaps over 1.2 eV, it missed the refractive index measured below the gap by 3% on average."}, "notes": ["The 4f electrons of Ho are held in the core, so every transition from or to them is missing, and the real crystal can absorb light below these onsets.", "The onsets share the error of HSE06's gap. In our tests on 80 compounds of Cu or Ag, HSE06 missed the measured gap by 0.35 eV on average, and was usually too narrow.", "Coordinates of k are in the reciprocal axes of the conventional cell.", "The remaining notes are on the crystal's structure and ground state.", "Ho is calculated as trivalent, with its 4f electrons held in the core, so their moment and levels are left out. Its PAW file is pslibrary's, regenerated with an added f projector that was set by agreement with VASP.", "r²SCAN puts Cu's and Ag's filled d levels too high, so such a compound's gap is typically 0.6 to 1.1 eV too narrow, and can close."], "values": {"refractive_index_at_long_wavelengths": 2.47, "electronic_permittivity": 6.09, "refractive_index_at_589_nm": 2.62, "refractive_index_at_589_nm_by_polarisation": {"along a": 2.65, "along b": 2.58, "along c": 2.63}, "birefringence_at_long_wavelengths": 0.068, "birefringence_at_589_nm": 0.071, "abbe_number": null, "onset_of_direct_absorption_at_1_per_μm_eV": 2.89, "onset_above_band_gap_eV": 0.72, "onset_of_direct_absorption_at_10_per_μm_eV": 3.99, "direct_absorption_at_589_nm_per_μm": 0, "efficiency_of_an_ideal_solar_cell_0.5_μm_thick_by_direct_absorption_percent": 6.1}, "structure": {"cell": {"a": 3.831, "b": 12.573, "c": 10.169}, "sites": [["Ca", "4c", 0, 0.2463, 0.25], ["Ho", "4a", 0, 0, 0], ["Cu", "4c", 0, 0.5233, 0.25], ["S", "4c", 0, 0.9146, 0.25], ["S", "8f", 0, 0.3603, 0.5748]], "relaxed_in": "r²SCAN", "starting_structure": "a calculated one from the Alexandria database"}, "ground_state": {"method": "r²SCAN", "program": "our DFT code", "energy_above_hull_meV_per_atom": 0, "magnetic_order_without_4f_moments": "none"}, "notes_on_the_results": {"notes": ["Every transition is moved up by 0.74 eV, which makes the least direct gap 2.44 eV, as in HSE06. The band gap in HSE06 is 2.17 eV, and without phonons nothing is absorbed between the two.", "The transition across r²SCAN's least direct gap, at the zone-boundary point k = (0, 1, 0), is forbidden or nearly so: its Kane energy 2|p|²/m is under 0.01 eV. The first transition at that point whose mean Kane energy is 1 eV or more lies 1.65 eV higher.", "Direct absorption that is under 1 per μm, but can still matter in a thick piece, begins at the least direct gap of 2.44 eV.", "Some polarisation reaches 1 per μm at 2.75 eV, and at 3.10 eV all of them do, a spread of 0.36 eV. By axis, it is first reached at 2.75 eV along a, 2.87 eV along b and 3.10 eV along c.", "Up to 9 eV, the mean ε₂, smoothed by 0.1 eV, has peaks of 11 at 4.8 eV and 7.5 at 8.2 eV.", "The mean index rises by 0.1399 from 656 to 486 nm, for an Abbe number of 11.6, which doesn't count, since the crystal absorbs at or near those wavelengths.", "Sunlight (AM1.5G) offers 11.2 mA/cm² above the band gap of 2.17 eV, of which a film 500 nm thick on a mirror, with no reflection at its front, absorbs 3.6 by direct transitions. With only the radiative loss of a perfect absorber with that gap, a film's efficiency would be 6.1%."]}, "run_times": {"this_property": ["Our DFT code, HSE06 single point with band energies (12 atoms, 48 k-points, bands at 1 k-point): 2.1 min on 16 vCPUs (Intel Xeon).", "Our DFT code, r²SCAN single point with independent-particle optics (12 atoms, 80 k-points, 40-point k-mesh for the optics, 126 bands, k·p interpolation between the k-points): 95 s on 4 vCPUs (Intel Xeon).", "Our DFT code, r²SCAN single point with independent-particle optics (12 atoms, 80 k-points, 1 k-point for the optics, 40 empty bands): 32 s on 4 vCPUs (Intel Xeon).", "Together these used 42 vCPU-minutes."]}}